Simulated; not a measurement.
{"formula": "Cs2NiP2S6", "space_group": "P2_1/c", "property": "lattice thermal conductivity", "of": {"temperature_K": 300}, "method": {"name": "the phonons' Boltzmann equation with three-phonon, four-phonon and isotope scattering but none by spins, and wave-like tunnelling between branches, on forces from r²SCAN+rVV10", "program": "The DFT code, phono3py 4.13 and FourPhonon 1.3, with our own scripts for the force constants", "known_error": "In our test of r²SCAN near 300 K on 7 crystals with such strongly damped phonons, it was typically a factor of 1.4 from the measured value, and mostly too low. None of those was a metal or a magnet, or held hydrogen."}, "notes": ["The conductivity is a mean over directions, for the perfect lattice as it is at 0 K, whether or not that survives to this temperature.", "The force constants were fitted to the forces in 36 randomly displaced supercells, with Born charges found by perturbation theory with PBEsol+U, on the crystal as relaxed in that, with a U of 6.2 eV on Ni.", "The forces are those of the antiferromagnetic state that was calculated, at 0 K. Heat that the spins carry is left out, and so is their scattering of phonons. That scattering would lower the lattice's part, above all where the spins are disordered. In our test at 300 K, MnF₂, MnO and MnTe, and NiO and Fe₂O₃ with a U, came out at 0.7 to 1.4 times their measured conductivities, but Cr₂O₃ at 3.4 times.", "The strongest bonds set the cubic forces' share, which says little of a loosely held atom.", "The carriers' medians are weighted by the heat that each mode carries, and that of the free path needn't be the product of the other two. These medians follow whichever modes still carry the heat, so more scattering can raise them.", "The carriers' speed along a direction is only its part that way, and the figures that name no direction are of the mean.", "Branches are counted from the lowest at each wavevector.", "The phonons' mesh has 315 wavevectors, and a listed mode's share of the heat is that of all its equivalent wavevectors together. The modes nearest Γ also stand for the longer waves that the mesh misses, so their shares, and those of the lowest frequencies, depend on the mesh.", "Tunnelling between branches is in the conductivity, and is left out of the shares of the heat and of the medians.", "An element's sites are numbered in the order in which the structure lists them.", "The heat capacity and the diffusivity too are the vibrations' alone.", "Wavevectors q are in the reciprocal axes of the conventional cell.", "The remaining notes are on the crystal's structure and ground state.", "Without a U, the gap in r²SCAN+rVV10 of a compound with moments on an open d shell can be several times too narrow.", "r²SCAN+rVV10 can choose the wrong magnetic order, or give one to a crystal that really has none."], "caution": "Some of these results are doubtful; see the notes after them.", "values": {"conductivity_W_per_m_K": 1.0, "conductivity_by_axis_W_per_m_K": {"a": 1.8, "b": 0.69, "c": 1.0}, "principal_conductivities_W_per_m_K": [0.65, 0.69, 1.8], "isotopically_pure_conductivity_W_per_m_K": 1.0, "conductivity_in_100_nm_grains_W_per_m_K": 0.85, "conductivity_by_axis_within_one_100_nm_grain_W_per_m_K": {"a": 1.6, "b": 0.51, "c": 0.86}, "frequency_below_which_heat_is_carried_in_100_nm_grains_cm-1": {"50%": 37, "90%": 148}, "percent_of_heat_by_the_lowest_three_branches_in_100_nm_grains": 49, "lattice_thermal_diffusivity_mm2_per_s": 0.74, "isochoric_heat_capacity_MJ_per_m3_K": 1.4, "heat_carriers": {"median_free_path_nm": 14, "median_speed_km_per_s": 1.7, "median_lifetime_ps": 8.3, "percent_of_heat_capacity_that_carries_half_the_heat": 1.3}, "heat_carriers_along_the_best_direction": {"median_speed_km_per_s": 1.5, "median_lifetime_ps": 5.8, "percent_of_heat_capacity_that_carries_half_the_heat": 1.8}, "heat_carriers_along_the_worst_direction": {"median_speed_km_per_s": 1.3, "median_lifetime_ps": 13, "percent_of_heat_capacity_that_carries_half_the_heat": 0.27}, "frequency_below_which_heat_is_carried_cm-1": {"50%": 33, "90%": 134}, "percent_of_heat_by_frequency_cm-1": {"0 to 25": 30, "25 to 50": 39, "50 to 75": 8, "75 to 100": 9, "100 to 125": 3, "125 to 150": 4, "150 to 175": 0, "175 to 200": 2, "200 to 225": 1, "over 225": 5}, "percent_of_heat_by_branch": {"1": 18, "2": 18, "3": 21, "4": 6, "5": 4, "6": 1, "7 to 66": 32}, "modes_that_carry_the_most_heat": [{"branch": 3, "at": "q = (0, 1/5, 0)", "equivalent_wavevectors": 2, "frequency_cm-1": 16, "speed_km_per_s": 3.0, "lifetime_ps": 47, "percent_of_heat": 3.5}, {"branch": 3, "at": "q = (1/9, 0, 0)", "equivalent_wavevectors": 2, "frequency_cm-1": 29, "speed_km_per_s": 3.8, "lifetime_ps": 19, "percent_of_heat": 2.8}, {"branch": 3, "at": "q = (0, 1/5, 1/7)", "equivalent_wavevectors": 4, "frequency_cm-1": 25, "speed_km_per_s": 2.9, "lifetime_ps": 21, "percent_of_heat": 2.7}, {"branch": 3, "at": "q = (0, 0, 1/7)", "equivalent_wavevectors": 2, "frequency_cm-1": 18, "speed_km_per_s": 2.8, "lifetime_ps": 34, "percent_of_heat": 2.7}, {"branch": 3, "at": "q = (1/9, 1/5, 0)", "equivalent_wavevectors": 4, "frequency_cm-1": 32, "speed_km_per_s": 3.3, "lifetime_ps": 12, "percent_of_heat": 2.1}, {"branch": 3, "at": "q = (1/9, 0, −1/7)", "equivalent_wavevectors": 2, "frequency_cm-1": 30, "speed_km_per_s": 4.1, "lifetime_ps": 12, "percent_of_heat": 2.0}, {"branch": 2, "at": "q = (1/9, 1/5, −1/7)", "equivalent_wavevectors": 4, "frequency_cm-1": 19, "speed_km_per_s": 2.2, "lifetime_ps": 21, "percent_of_heat": 1.7}, {"branch": 1, "at": "q = (0, 1/5, 0)", "equivalent_wavevectors": 2, "frequency_cm-1": 9, "speed_km_per_s": 1.7, "lifetime_ps": 66, "percent_of_heat": 1.5}], "heat_capacity_weighted_anharmonic_linewidth_percent_of_frequency": 4.1, "cubic_forces_at_classical_thermal_displacements_percent_of_harmonic": 18, "four_phonon_percent_of_heat_carrying_phonons_scattering": 15, "tunnelling_percent_of_conductivity": 12}, "structure": {"cell": {"a": 5.913, "b": 12.642, "c": 9.361, "beta": 125.67}, "sites": [["Cs", "4e", 0.2935, 0.1722, 0.5298], ["Ni", "2a", 0, 0, 0], ["P", "4e", 0.3306, 0.539, 0.3783], ["S", "4e", 0.0196, 0.0689, 0.7619], ["S", "4e", 0.2068, 0.658, 0.4628], ["S", "4e", 0.4827, 0.0757, 0.2386]], "relaxed_in": "r²SCAN+rVV10", "starting_structure": "a measured one from the Crystallography Open Database"}, "ground_state": {"method": "r²SCAN+rVV10", "program": "dft", "energy_above_hull_meV_per_atom": 0, "magnetic_order": "antiferromagnetic"}, "notes_on_the_results": {"notes": ["The direction of the lowest principal value lies along the normal to a and b.", "The conductivity would be 19% higher without four-phonon scattering, and 1% lower in the relaxation-time approximation.", "Our own correction for the longest sound waves, which phono3py's mesh samples poorly, gives 11% of the conductivity.", "The grains' walls are taken to scatter every phonon. The conductivity in grains includes 0.12 W/(m K) of tunnelling, which was calculated again with the walls' scattering added to the modes' widths. The values by axis within one grain include tunnelling.", "Tunnelling isn't calculated again for the mean values without four-phonon scattering and with one isotope of each element, but is held at 0.12 W/(m K).", "By the fitted force constants, the lowest optical mode at Γ is 33 cm⁻¹, with 40% of its kinetic energy on Cs, 35% on S (13% on S2 and 11% on S1), 13% on Ni and 12% on P; and the lowest mode of the waves that double the cell, at q = (0, 1/2, 0), is 21 cm⁻¹, moving the atoms mostly along c, with 47% of its kinetic energy on Cs, 32% on S (11% on S2 and 11% on S1), 10% on P and 10% on Ni. Under 40 cm⁻¹ the fit can be off by tens of cm⁻¹, and can hide a weak instability. A mode can be low because its atoms are heavy, so these shares needn't show which atom is held most loosely.", "At 300 K its phonons are strongly damped. Heat then also shifts their frequencies, which is left out, and can change the value by a third or more.", "A separate calculation of its harmonic spectrum, by frozen waves, found no imaginary mode at its own wavevectors."]}, "run_times": {"this_property": ["Drawing of randomly displaced supercells: 4 s on 4 vCPUs (AMD EPYC).", "r²SCAN+rVV10 single point, 40 runs (spin-polarised): from 43 s (132 atoms, 2 k-points) to 5.3 min (220 atoms, 4 k-points) on 16 vCPUs, summing to 64 min.", "PBEsol+U single point, 2 runs (44 atoms, spin-polarised): 13 s (8 k-points) and 41 s (45 k-points) on 16 vCPUs (AMD EPYC).", "PBEsol+U relaxation (44 atoms, 8 k-points, spin-polarised, 6 steps): 27 s on 16 vCPUs (AMD EPYC).", "PBEsol+U single point with band energies, 3 runs (44 atoms, 45 k-points, spin-polarised): from 47 s (bands at 11 k-points) to 89 s (bands at 41 k-points) on 16 vCPUs (AMD EPYC), summing to 3.1 min.", "PBEsol+U DFPT permittivity and Born charges with their ground state (44 atoms, 16 k-points, further k-points of its own for the field's response, spin-polarised): 3.4 min on 16 vCPUs (AMD EPYC).", "phono3py and FourPhonon, phonon Boltzmann transport with three-phonon scattering and randomly sampled four-phonon processes, after a fit of force constants to given forces (22 atoms, 315 three-phonon q-points): 6.0 min on 16 vCPUs (AMD EPYC).", "Together these used 21 vCPU-hours."]}}